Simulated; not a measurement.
{"step": "CoCl2* → CoCl* + Cl*", "covered_by": "Co*, 24 in the cell, or 20.5 a nm²", "face": "CoSi(100)", "about": "Part of a network of reactions for the thermal atomic layer deposition of CoSi on itself. The slab was cut from the crystal at rev-vdW-DF2's lattice (a = 4.419 Å), and is 7.5 Å thick, with its lowest 50% of atoms held and Co and Si outermost. In rev-vdW-DF2 it had the lowest surface energy, by only 1 to 3%, of 29 endings of 6 low-index faces that aren't polar, each in its smallest cell, at chemical potentials midway between those of the film's equilibria with its two neighbouring solids. In rev-vdW-DF2's tests of this slab with Cl, CO and an adatom, a finer k-mesh than the energies' moved an energy of adsorption by up to 0.008 eV (0.5%), a wider cell (where the site was the same) by 0.005 eV (0.3%), and more held layers by 0.01 eV (0.7%), where the percentages are of those energies' mean size. The clean slab has no moment in rev-vdW-DF2, but r²SCAN+rVV10 has a magnetic state that is 20 meV an atom lower, which isn't used.", "method": "Plane-wave PAW DFT in our DFT code. rev-vdW-DF2 made the structures and vibrations, from starts that learned potentials proposed, and r²SCAN+rVV10, optB88-vdW and RPBE are single points on those structures. optB88-vdW is close kin to rev-vdW-DF2, so their agreement shows little. RPBE has no dispersion, so it binds large fragments too weakly, to the slab and to each other. A star marks what is adsorbed. Energies are electronic, with no zero-point energy unless they say so. PET-MAD ran with D3 dispersion. The slab is Co48Si48, with its lowest 48 atoms held, in a cell of 1.17 nm² by 25 Å, with a dipole correction. Its k-mesh is 2×2 shifted for structures and 3×3 for energies, which are extrapolated from a Gaussian smearing of 0.2 eV. Each energy had a search for lower electronic states. rev-vdW-DF2's also tested for a magnet, and the other methods have spin only where it found one. In a bond or a structure the slab's atoms are marked (s) and the layer's (l), and z is from the slab's highest atom under the layer alone. Atoms count as bonded within 1.22 times the sum of their covalent radii plus 0.1 Å, and hollows of different stacking aren't told apart. Wavenumbers are with the slab held still, so by the reduced mass the stretch of a bond to one of its atoms is too low, by up to about half where that atom is much the lighter. The layer is held still too, so the stretch of a heavy atom's bond to one of its light atoms can be several times too low. The layer serves as the surface. Its atoms stay near their places in the lowest arrangement found in which all touch the slab, and none of the slab's moves by over about 1.8 Å. Each energy is taken against that layer alone. Whatever the equation names is added to the whole layer. Whether such a layer would form, or last at a process's temperature, isn't tested here. Each reactant and product is at its lowest found, in a cell of its own with the whole layer.", "the_layer_alone_in_rev-vdW-DF2": {"copies_by_their_bonds": {"Co to 1 Co and 1 Si": 12, "Co to 2 Co and 3 Si": 6, "Co to 3 Co and 2 Si": 6}, "contacts_of_bonding_length_between_copies": {"Co–Co": 72}}, "search": "The learned potential PET-MAD began 18 scans and 40 guesses with the bonds half made, and refined the lowest. DFT tried 3 of its lowest paths, and a lower one may exist. Moves between sites are taken to be faster than the step.", "known_errors": ["Against 15 barriers of small molecules on Ru, Rh, Ir and NiAl, derived from measurements (three are those of functionals that match molecular beams, one of them RPBE), the mean absolute error was 0.41 eV (46% of the mean size) in rev-vdW-DF2, 0.50 (55%) in r²SCAN+rVV10, 0.35 (39%) in optB88-vdW and 0.16 (18%) in RPBE. On average rev-vdW-DF2 put the 7 from the gas 0.56 eV (77%) too low, the 5 splittings on the surface 0.29 eV (31%) too low and the 3 recombinations 0.28 eV (22%) too high. In rev-vdW-DF2, 29 differences between them of over 0.2 eV (0.87 on average) were 58% off, and 86% had the right sign. So rev-vdW-DF2 missed our pass mark (0.2 eV and 25%, with differences under 50% off and 85% right in sign). RPBE met it. Trends between faces are barely tested. No measured case had a halogen, a precursor or a large ligand, or was on Mo or a silicide.", "In all 26 whole reactions that were checked against tabulated enthalpies (of metal halides, carbonyls and RuO₄), all four methods put the way from the gaseous precursor to the film too far uphill, by a mean 1.6 to 1.9 eV a molecule (47% to 57% of the mean size). Their spread doesn't show this error, and how it's shared among the steps is unknown.", "That check is of clean faces. Among spectators only two values were checked, water's binding among O on Ru and CO's barrier to burning among O on Rh (with 0.44 of a layer, against the measured 0.5), and the mean absolute error was 0.18 eV (20% of the mean size) in rev-vdW-DF2, 0.33 (37%) in r²SCAN+rVV10, 0.18 (21%) in optB88-vdW and 0.27 (30%) in RPBE. These are too few for a pass.", "A lower arrangement may exist. A fragment that is no step's reactant has seldom had such a start.", "Of 161 random states and tops on covered faces, a search twice as long from another seed found one lower by over 0.1 eV for 29 (18%), by 1.12 eV at most, and only a higher one for 25. It found one for 1 of the 2 that had none.", "In 14 random cases with no spin in the narrower cells, VASP's r²SCAN+rVV10 gave the saddles' heights over their two ends within 0.008 eV of this program's on average (1.0% of their mean size), and 0.04 eV at worst."], "outcome": "The top is a saddle that was converged on DFT's forces, with a negative curvature along its mode. DFT relaxations from its two sides gave the structures before and after it. Those could stop at 0.05 eV/Å, so either may be a shelf and no true minimum.", "top_above_the_reactants_eV": {"covered": {"rev-vdW-DF2": 0.1, "optB88-vdW": 0.06}, "clean": {"rev-vdW-DF2": 0.65, "r²SCAN+rVV10": 0.76, "optB88-vdW": 0.64, "RPBE": 0.5}}, "top_above_the_free_molecule_eV": {"covered": {"rev-vdW-DF2": -4.34, "optB88-vdW": -4.21, "RPBE": -2.84, "range": "1.50 eV, 40% of their mean size (0.13 eV without RPBE)", "signs": "agree"}, "clean": {"rev-vdW-DF2": -3.33, "optB88-vdW": -3.22, "RPBE": -2.11}}, "top_above_the_products_eV": {"covered": {"rev-vdW-DF2": 0.11, "r²SCAN+rVV10": -0.04, "optB88-vdW": 0.13, "RPBE": 0.18, "range": "0.22 eV, 191% of their mean size (0.17 eV without RPBE)"}, "clean": {"rev-vdW-DF2": 0.18, "r²SCAN+rVV10": 0.17, "optB88-vdW": 0.18, "RPBE": 0.22}}, "reaction_energy_eV": {"covered": {"rev-vdW-DF2": -0.01, "optB88-vdW": -0.07, "RPBE": -0.14, "signs": "differ"}, "clean": {"rev-vdW-DF2": 0.47, "r²SCAN+rVV10": 0.59, "optB88-vdW": 0.45, "RPBE": 0.29}}, "rise_of_the_top_from_the_clean_face_eV": {"rev-vdW-DF2": -1.01, "optB88-vdW": -1.0, "RPBE": -0.73, "range": "0.28 eV, 31% of their mean size (0.01 eV without RPBE)", "signs": "agree"}, "rates": {"about": "By transition-state theory, at kT/h over the highest in free energy of the top and the two sides, with no tunnelling, diffusion or count of equivalent paths. Where two fragments meet, a constant is per site, and is to be multiplied by both coverages. The adsorbate's atoms vibrate harmonically on a rigid slab, with imaginary modes and those under 50 cm⁻¹ raised to that, which understates the entropy of what is loosely bound. They leave out the layer's own vibrations and the entropy of its arrangements.", "°C": [200, 300, 400], "forward": {"rev-vdW-DF2_zero_point_change_to_the_top_eV": -0.01, "rev-vdW-DF2_prefactor_over_the_top_at_300_°C_per_s": "3.8e+12", "log10_rate_constant_per_s": {"rev-vdW-DF2": [11.6, 11.8, 11.9], "r²SCAN+rVV10": [12.1, 12.2, 12.3], "optB88-vdW": [12.0, 12.1, 12.2], "RPBE": [12.2, 12.2, 12.3], "range": [0.6, 0.4, 0.4], "range_without_RPBE": [0.5, 0.4, 0.4]}}, "backward": {"rev-vdW-DF2_zero_point_change_to_the_top_eV": -0.01, "rev-vdW-DF2_prefactor_over_the_top_at_300_°C_per_s": "1.9e+12", "log10_rate_constant_per_s": {"rev-vdW-DF2": [11.2, 11.4, 11.5], "r²SCAN+rVV10": [12.8, 12.7, 12.7], "optB88-vdW": [10.9, 11.1, 11.3], "RPBE": [10.4, 10.7, 11.0], "range": [2.4, 2.0, 1.7], "range_without_RPBE": [1.9, 1.6, 1.4]}}, "from_the_gas": {"about": "Of an ideal gas that is trapped at every collision, and then either leaves or takes this step, on 15 sites a nm².", "collisions_per_site_and_s_at_10_Pa": [7100.0, 6400.0, 5900.0], "log10_chance_per_collision": {"rev-vdW-DF2": [0.0, 0.0, 0.0], "optB88-vdW": [0.0, 0.0, 0.0], "RPBE": [0.0, 0.0, 0.0], "range": [0.0, 0.0, 0.0], "range_without_RPBE": [0.0, 0.0, 0.0]}}}, "in_rev-vdW-DF2": {"apart": {"CoCl2*": "Co to 5 Co; Cl to 2 Co (×2)", "CoCl*": "Co to 5 Co; Cl to 2 Co", "Cl*": "Cl to 2 Co"}, "along_the_path": {"before": {"eV_against_the_top_on_the_structures_mesh": -0.06, "parting_Co1–Cl2_Å": 2.27, "bonded": "Co to 5 Co; Cl to 1 Co; Cl to 2 Co"}, "top": {"eV_against_the_top_on_the_structures_mesh": 0.0, "parting_Co1–Cl2_Å": 2.48, "bonded": "Co to 5 Co; Cl to 1 Co; Cl to 2 Co"}, "after": {"eV_against_the_top_on_the_structures_mesh": -0.13, "parting_Co1–Cl2_Å": 3.31, "bonded": "Co to 5 Co; Cl to 2 Co (×2)"}}, "at_the_top": {"bonds_to_the_slab_Å": {"Co1–Co(l)": [2.19, 2.42, 2.47, 2.53, 2.65], "Cl2–Co(l)": [2.21], "Cl3–Co(l)": [2.31, 2.33]}, "own_bonds_Å": {"Co1–Cl2": 2.48, "Co1–Cl3": 2.38}, "bader_charge_e": -0.69, "bader_charges_e": {"Co1": 0.35, "Cl2": -0.52, "Cl3": -0.52}, "work_function_eV": {"the_layer_alone": 5.01, "with_it": 5.1}, "moment_of_the_cell_μB": {"the_layer_alone": 41.32, "with_it": 42.17}, "wavenumbers_cm-1": "57i 79 103 130 146 162 216 239 258", "structure_Å": "Co1 0.00 0.00 3.25; Cl2 2.25 0.45 4.19; Cl3 -0.13 -2.22 4.10; Co(l) -1.28 -1.88 2.14; Co(l) -2.13 0.38 2.17; Co(l) -0.42 1.73 1.29; Co(l) 1.83 1.26 2.18; Co(l) 0.59 -0.56 1.22; Co(l) 1.11 -2.85 2.23"}}, "notes": ["Where a top lies below the reactants or the products, the barrier is only the rise to the higher of those."], "doubts": ["Some of these results are doubtful; see the notes after them."], "notes_on_the_results": {"doubts": ["CoCl2* has a moment, but r²SCAN+rVV10 would make the whole slab a magnet. So that method ran without spin, and its energy includes rev-vdW-DF2's change with spin, of -4.95 eV.", "On PET-MAD 22 of 112 starts of CoCl2* broke up, so it may split as it lands. Its state is only the lowest that stayed whole.", "CoCl* has a moment, but r²SCAN+rVV10 would make the whole slab a magnet. So that method ran without spin, and its energy includes rev-vdW-DF2's change with spin, of -5.22 eV.", "CoCl* on the clean face has a moment, but r²SCAN+rVV10 would make the whole slab a magnet. So that method ran without spin, and its energy includes rev-vdW-DF2's change with spin, of -0.07 eV.", "Cl* has a moment, but r²SCAN+rVV10 would make the whole slab a magnet. So that method ran without spin, and its energy includes rev-vdW-DF2's change with spin, of -4.84 eV.", "The top has a moment, but r²SCAN+rVV10 would make the whole slab a magnet. So that method ran without spin, and its energy includes rev-vdW-DF2's change with spin, of -5.14 eV.", "The layer alone has a moment, but r²SCAN+rVV10 would make the whole slab a magnet. So that method ran without spin, and its energy includes rev-vdW-DF2's change with spin, of -4.89 eV.", "The clean face's top has a moment, but r²SCAN+rVV10 would make the whole slab a magnet. So that method ran without spin, and its energy includes rev-vdW-DF2's change with spin, of -0.02 eV."]}, "run_times": ["a search for a fragment's layers with the learned potential PET-MAD (124 atoms): 4,373 s on 16 vCPUs (AMD EPYC).", "anneals by molecular dynamics, and relaxations with a learned potential, and not DFT (120 atoms): 119 s on one shared H100.", "relaxations with a learned potential, and not DFT (120 atoms): 2 s on one shared H100.", "rev-vdW-DF2 relaxation of a slab in our DFT code, 5 runs (120 atoms): 285 to 389 s each on 16 vCPUs (AMD EPYC, Intel Xeon).", "rev-vdW-DF2 single point on a slab in our DFT code, with a search for lower electronic states, 3 runs (120 to 123 atoms): 233 to 279 s each on 32 vCPUs (AMD EPYC).", "a search for a fragment's poses with the learned potential PET-MAD (123 atoms): 1,461 s on 16 vCPUs (Intel Xeon).", "a search for a step's saddles with the learned potential PET-MAD (123 atoms): 1,814 s on 16 vCPUs (AMD EPYC).", "rev-vdW-DF2 search for a saddle and its ends in our DFT code, with the learned potential PET-MAD choosing the steps (123 atoms): 5,563 s on 16 vCPUs (Intel Xeon).", "r²SCAN+rVV10 single point on a slab in our DFT code, with a search for lower electronic states, 2 runs (120 to 123 atoms): 279 to 441 s each on 16 vCPUs (AMD EPYC, Intel Xeon).", "rev-vdW-DF2 single point on a slab in our DFT code, with a search for lower electronic states, 3 runs (120 to 123 atoms): 90 to 205 s each on 16 vCPUs (AMD EPYC).", "optB88-vdW single point on a slab in our DFT code, with a search for lower electronic states, 2 runs (120 to 123 atoms): 328 to 354 s each on 32 vCPUs (AMD EPYC, Intel Xeon).", "RPBE single point on a slab in our DFT code, with a search for lower electronic states, 2 runs (120 to 123 atoms): 1,050 to 1,202 s each on 32 vCPUs (AMD EPYC, Intel Xeon).", "rev-vdW-DF2 force constants of an adsorbate by finite differences in our DFT code (123 atoms): 1,799 s on 16 vCPUs (Intel Xeon)."]}